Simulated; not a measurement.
{"formula": "PaO(AsO4)", "space_group": "C2/c", "property": "effective masses", "method": {"name": "r²SCAN without spin–orbit coupling or phonons, as the bare bands' conductivity masses, averaged over each edge's carriers at 300 K", "program": "The DFT code and BoltzTraP2 26.3.1"}, "notes": ["A carrier's mass is the harmonic mean over directions.", "The distance to the next band is the least at one k-point, among the states within 0.1 eV of the edge.", "A density-of-states mass gives the effective density of states at 300 K, and can lie under the conductivity mass where a band isn't parabolic.", "Values are capped at 50 mₑ. A heavier mass is only rough, and the interpolation's noise can make it far too light.", "In reality an actinide's 5f bands are much changed by spin–orbit coupling and by correlation, which are left out, so the figures for any edge that is made of them are only a rough guide.", "Coordinates of k are in the reciprocal axes of the conventional cell.", "The remaining notes are on the crystal's structure and ground state.", "Few compounds of Pa have been made, so a missing competing phase is likelier than usual.", "Where empty 5f levels set the gap, that in r²SCAN can be far narrower than a hybrid functional's, and we haven't tested it against measurement.", "With spin–orbit coupling a gap in r²SCAN is usually too narrow, so it needn't be nearer the real one than the gap without."], "caution": "Some of these results are doubtful; see the notes after them.", "structure": {"cell": {"a": 8.311, "b": 8.014, "c": 8.143, "beta": 120.06}, "sites": [["Pa", "4a", 0, 0, 0], ["As", "4e", 0, 0.3854, 0.25], ["O", "4e", 0, 0.9408, 0.25], ["O", "8f", -0.0097, 0.2632, 0.0759], ["O", "8f", 0.1916, 0.504, 0.34]], "relaxed_in": "r²SCAN", "starting_structure": "a calculated one from the Alexandria database"}, "values": {"electron_mass_mₑ": 40, "electron_masses_by_direction_mₑ": {"along c": 14, "along b": "over 50", "normal to the bc plane": "over 50"}, "electron_density_of_states_mass_mₑ": 32, "effective_density_of_conduction_states_at_300_K_per_cm3": 4.5e+21, "conduction_bottom_at": "zone-boundary point k = (0.5, 0.5, 0)", "distance_to_the_next_conduction_band_eV": 0.0, "hole_mass_mₑ": 2.3, "hole_masses_by_direction_mₑ": {"along c": 0.81, "normal to the bc plane": 13, "along b": "over 50"}, "hole_density_of_states_mass_mₑ": 8.3, "effective_density_of_valence_states_at_300_K_per_cm3": 6e+20, "valence_top_at": "zone-boundary point k = (0.5, 0.5, 0)", "distance_to_the_next_valence_band_eV": 0.34}, "ground_state": {"method": "r²SCAN", "program": "dft", "energy_above_hull_meV_per_atom": 0, "magnetic_order": "none"}, "notes_on_the_results": {"notes": ["Electrons, whose edge lies at the zone-boundary point k = (0.5, 0.5, 0): 13.6 mₑ along c, 670 along b and 1300 normal to the bc plane, with a harmonic mean of 39.6. Their density-of-states mass, with all bands and valleys, is 31.8 mₑ. At the edge's own wavevector, the next band lies 0.12 eV higher. Among the states within 0.1 eV of the edge, that vertical distance falls to zero.", "Holes, whose edge lies at the zone-boundary point k = (0.5, 0.5, 0): 0.81 mₑ along c, 13.4 normal to the bc plane and 53 along b, with a harmonic mean of 2.26. Their density-of-states mass, with all bands and valleys, is 8.27 mₑ. At the edge's own wavevector, the next band lies 0.44 eV lower. Among the states within 0.1 eV of the edge, that vertical distance falls to about 0.34 eV.", "HSE06 puts the conduction bottom at zone-boundary point k = (0, 1, 0), so the electrons' masses may differ from these.", "A check of the slopes at some points suggests that the interpolation makes the electrons about 9% too heavy."], "on_the_method": {"known_error": "We have no test on bands as narrow as its electrons', whose masses depend strongly on the functional, and whose real carriers often hop as small polarons."}}, "run_times": {"this_property": ["r²SCAN single point with band energies, 5 runs (14 atoms, 36 k-points): from 10 s (bands at 63 k-points) to 19 s (bands at 320 k-points) on 16 vCPUs (Intel Xeon), summing to 83 s.", "BoltzTraP2, band interpolation and Boltzmann transport (14 atoms, 8 bands, 587 irreducible k-points): 6 s on 4 vCPUs (AMD EPYC).", "Together these used 23 vCPU-minutes."]}}